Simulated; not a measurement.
{"formula": "TiRuRh2", "space_group": "P4/mmm", "property": "Mössbauer parameters", "of": {"nucleus": "99Ru"}, "method": {"name": "r²SCAN", "program": "dft", "known_error": "In our tests its isomer shifts missed 11 measured ones by 0.06 mm/s on average, of a range of 1.9."}, "notes": ["The parameters are for atoms at rest. Velocities are for the γ ray of 89.4 keV. The coupling is eQVzz, for the excited level's tabulated quadrupole moment Q of +231 mb (Stone, IAEA, INDC(NDS)-0833, 2021).", "The isomer shift is against Ru metal, from the density at the nucleus by a straight line that is fitted to the measured shifts of 11 sites. Four of those are complex ions, which we calculated in salts of our own choice. We haven't compared this nucleus's calculated couplings with measured ones."], "values": {"sites": {"Ru": {"isomer_shift_mm_per_s": -0.02, "quadrupole_coupling_mm_per_s": -0.03, "Vzz_1e21_V_per_m2": -0.43, "asymmetry": 0, "Vzz_axis": "along c"}}}, "structure": {"cell": {"a": 3.826, "c": 3.813}, "sites": [["Ti", "1a", 0, 0, 0], ["Ru", "1c", 0.5, 0.5, 0], ["Rh", "2e", 0, 0.5, 0.5]], "relaxed_in": "r²SCAN", "starting_structure": "a calculated one from the Alexandria database"}, "ground_state": {"method": "r²SCAN", "program": "dft", "energy_above_hull_meV_per_atom": 80, "magnetic_order": "none"}, "notes_on_the_results": {"notes": ["By Löwdin's projections, Ru's d orbitals hold 7.33 electrons, and dxy + dx²−y² − (dxz + dyz)/2 − dz² is +0.18, with z along the axis of Vzz. These counts move charge from anions to cations, so they compare only between sites with like neighbours, and to about 0.03 electron. A positive imbalance makes Vzz more positive, but uneven p orbitals, which aren't counted, often outweigh it."]}, "run_times": {"this_property": ["r²SCAN single point with electric field gradients (4 atoms, 17,640 k-points): 18 s on 16 vCPUs (AMD EPYC).", "r²SCAN single point with electric field gradients (4 atoms, 6,750 k-points): 24 s on 4 vCPUs (AMD EPYC).", "r²SCAN single point (4 atoms, 3,718 k-points): 19 s on 4 vCPUs (AMD EPYC).", "Together these used 7.7 vCPU-minutes."]}}